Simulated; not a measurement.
{"formula": "Ba2Zn7In", "space_group": "P-4m2", "property": "electric field gradients and quadrupole couplings", "method": {"name": "r²SCAN", "program": "dft", "known_error": "In our tests on 74 crystals, 83 quadrupole couplings of various elements lay typically 10% from the measured ones, and within 25% four times in five, though small ones can be far off."}, "notes": ["The gradients are for atoms at rest. Vzz is the tensor's principal value of largest size. A coupling is the size of eQVzz/h, for the isotope's tabulated quadrupole moment Q (Stone, IAEA, INDC(NDS)-0833, 2021). A site's number counts its element's sites in the structure's order.", "Spin–orbit coupling is left out, which can move the gradients at and beside In. In our tests it moved some heavy elements' by next to nothing, and Bi's in Bi₂Se₃ by over half."], "caution": "Some of these results are doubtful; see the notes after them.", "structure": {"cell": {"a": 4.524, "c": 11.132}, "sites": [["Ba", "2g", 0, 0.5, 0.2412], ["Zn", "1a", 0, 0, 0], ["Zn", "1b", 0.5, 0.5, 0], ["Zn", "1c", 0.5, 0.5, 0.5], ["Zn", "2g", 0, 0.5, 0.6378], ["Zn", "2g", 0, 0.5, 0.884], ["In", "1d", 0, 0, 0.5]], "relaxed_in": "r²SCAN", "starting_structure": "a calculated one from the Alexandria database"}, "values": {"sites": {"Ba": {"Vzz_1e21_V_per_m2": -0.88, "asymmetry": 0.07, "isotope": "137Ba", "quadrupole_coupling_size_MHz": 5.04, "highest_NQR_line_MHz": 2.52}, "Zn1": {"Vzz_1e21_V_per_m2": 1.16, "asymmetry": 0.0, "isotope": "67Zn", "quadrupole_coupling_size_MHz": 3.43, "highest_NQR_line_MHz": 1.03}, "Zn2": {"Vzz_1e21_V_per_m2": 1.3, "asymmetry": 0.0, "isotope": "67Zn", "quadrupole_coupling_size_MHz": 3.85, "highest_NQR_line_MHz": 1.15}, "Zn3": {"Vzz_1e21_V_per_m2": -0.84, "asymmetry": 0.0, "isotope": "67Zn", "quadrupole_coupling_size_MHz": 2.47, "highest_NQR_line_MHz": 0.74}, "Zn4": {"Vzz_1e21_V_per_m2": 1.56, "asymmetry": 0.75, "isotope": "67Zn", "quadrupole_coupling_size_MHz": 4.6, "highest_NQR_line_MHz": 1.27}, "Zn5": {"Vzz_1e21_V_per_m2": -0.34, "asymmetry": 0.84, "isotope": "67Zn", "quadrupole_coupling_size_MHz": 0.991, "highest_NQR_line_MHz": 0.269}, "In": {"Vzz_1e21_V_per_m2": -7.18, "asymmetry": 0.0, "Vzz_axis": "along c", "isotope": "115In", "quadrupole_coupling_size_MHz": 134, "highest_NQR_line_MHz": 22.3}}}, "ground_state": {"method": "r²SCAN", "program": "dft", "energy_above_hull_meV_per_atom": 83, "magnetic_order": "none"}, "notes_on_the_results": {"notes": ["By Löwdin's projections, In's p orbital along the axis of Vzz holds 1.03 electrons, and the two across it 1.01 each on average. These counts move charge from anions to cations, so they compare only between sites with like neighbours, and to about 0.03 electron. In our tests an imbalance of under 0.2 electron followed the gradient poorly.", "At Ba, Zn1, Zn2, Zn3, Zn4 and Zn5, a coarser mesh of k-points may change the gradient by up to a quarter, or by 0.04 × 10²¹ V/m² where it is small.", "Where the asymmetry is near 1, Vzz's sign and axis say little."]}, "run_times": {"this_property": ["r²SCAN single point with electric field gradients (10 atoms, 1,620 k-points): 31 s on 16 vCPUs (AMD EPYC).", "r²SCAN single point with electric field gradients (10 atoms, 784 k-points): 56 s on 4 vCPUs (AMD EPYC).", "r²SCAN single point (10 atoms, 384 k-points): 45 s on 4 vCPUs (AMD EPYC).", "Together these used 15 vCPU-minutes."]}}